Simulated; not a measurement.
{"formula": "Cs2SnI5Cl", "space_group": "I4mm", "property": "Bader charges", "method": {"name": "r²SCAN+rVV10, with Bader's analysis of the density", "program": "our DFT code", "known_error": "In our tests on over 100 crystals, our DFT code's and VASP's mean charges of an element differed by 0.01 e in the median, and by about 0.3 e at most, in perchlorates, where our DFT code's match a calculation with all the electrons."}, "notes": ["A Bader charge is not an oxidation state: in a salt it's usually smaller, and in an alloy it also counts how the atoms share the space.", "Our own script averages the atoms' charges, and gives any maximum of the density on a bond between two like atoms of a non-metal or metalloid to those atoms.", "The values leave out spin–orbit coupling."], "caution": "The crystal's structure or ground state is in some doubt; see the notes after the results.", "structure": {"cell": {"a": 8.158, "c": 11.337}, "sites": [["Cs", "4b", 0, 0.5, 0], ["Sn", "2a", 0, 0, 0.2473], ["I", "2a", 0, 0, 0.5006], ["I", "8c", 0.2484, 0.2484, 0.2487], ["Cl", "2a", 0, 0, 0.0289]], "relaxed_in": "r²SCAN+rVV10", "starting_structure": "a calculated one from the Alexandria database"}, "values": {"mean_charges_e": {"Cs": 0.85, "Sn": 1.47, "I": -0.5, "Cl": -0.66}, "mean_basin_volumes_Å3": {"Cs": 40.2, "Sn": 16.8, "I": 48.5, "Cl": 36.9}}, "ground_state": {"method": "r²SCAN+rVV10", "program": "our DFT code", "energy_above_hull_meV_per_atom": 16, "magnetic_order": "none"}, "notes_on_the_results": {"notes": ["The remaining notes are on the crystal's structure and ground state.", "In r²SCAN+rVV10, a gap as narrow as this crystal's is often half the real one, or less."]}, "run_times": {"this_property": ["Our DFT code, r²SCAN+rVV10 single point with Bader charges (9 atoms, 5×5×5 k-mesh): 55 s on 4 vCPUs (Intel Xeon)."]}}